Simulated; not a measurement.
{"material": "amorphous SiO₂/largely crystalline HfO₂ with an oxide layer of 75% P and 25% Po", "family": "dipole layers between amorphous silica and largely crystalline hafnia", "design": {"dopant": "P", "codopant": "Po", "share": 25}, "added_cations_1e14_per_cm2": {"P": 5.44, "Po": 1.81}, "method": "Learned potentials made this structure. NEP89 quenched the two films, and PET-MAD relaxed them, and then, with every mass set to 25 u, melted the middle of the stack at 5000 K, held it at 3200 K for 4.5 ps, cooled it to 1400 K in 9 ps and then to 100 K, and relaxed it. r²SCAN at 500 eV (PAW, Γ point, dipole correction) then relaxed it for up to 12 steps, towards 0.12 eV/Å. Atoms tagged 0 stayed where the potentials put them, and those tagged 2 moved as one body. The undoped stacks' and crystalline oxides' values were calculated beforehand in the DFT code, with the same PAW files. A threshold shift is the vacuum step of a blank, which is the same stack with a layer of HfO₂, less this stack's. In trials with P alone, no chain of bonds joined the silica to the hafnia in 3 of 16 cells. The shift of such a cell is that of two separate faces with the oxide between them, and not of a bonded gate stack.", "check_against_measurements": "This method missed its check: for six elements, differences between mean shifts were 0.32 V off, where 0.25 was allowed and predicting no change gives 0.44. That supports a large change's direction, and not its size. The other quantities are unchecked. No measured shift was compared for P. No measured shift was compared for Po.", "limits": "There is no silicon channel, gate metal or fixed charge, and the layer was put at the interface by hand. The potentials have no explicit long-range electrostatics. PET-MAD's energies favour large dipoles more than r²SCAN's do, so it probably exaggerates differences between layers. The slab's free faces can set its gap. The melt's height is fixed by an assumed volume for each oxide, which the added thickness mostly repeats.", "note": "This is one small glass. Its step scatters from glass to glass by 0.6 to 1.2 V, depending on the layer, so only the mean of many is a prediction. A state's shares are as the DFT code divides it among the atoms, and another division would give other shares.", "zero_of_the_shifts": "The blank only adds HfO₂ to HfO₂, which should shift nothing, yet its vacuum step lies 0.26 ± 0.05 V from that of the stack with no layer, for an unknown cause. So the zero of these shifts is unsure by about that much, and those from the blank were mostly more negative than the measured ones.", "threshold_shift_of_all_cells_V": {"mean": -1.216, "standard_error": 0.086, "cells": 121, "mean_from_the_stack_with_no_layer": -0.967}, "r2SCAN": {"vacuum_step_hafnia_less_silica_eV": -1.581, "slab_gap_eV": 3.553, "highest_filled_state_shares": {"O": 0.95, "Si": 0.0, "Hf": 0.02, "Po": 0.01, "P": 0.02}, "lowest_empty_state_shares": {"O": 0.46, "Si": 0.01, "Hf": 0.01, "Po": 0.49, "P": 0.03}, "threshold_shift_V": 0.478, "largest_force_left_eV_per_angstrom": 0.782, "dopants": {"P": {"effective_coordination_number": 3.91, "oxygen_bond_angstrom": 1.541, "share_of_its_oxygens_on_Si": 0.05, "share_of_its_oxygens_on_Hf": 0.59}, "Po": {"effective_coordination_number": 3.6, "oxygen_bond_angstrom": 2.075, "share_of_its_oxygens_on_Si": 0.25, "share_of_its_oxygens_on_Hf": 0.12}}, "Si_O_Si_bridges": 47, "oxygens_on_one_Si": 3, "O_O_bonds": 0}, "structure_from_the_learned_potentials": {"cell_angstrom": [10.5, 10.5, 30.0], "elements": "O Si O Si O O Si Si O Si O Si O O O O Si O O O O Si Si O O O Si O O O O O Si O O O O Si O O O O Si O O Si Si Si O O O Si O O Si O O O O O O Si Si O O O O O Si Si Si Si O O O O O Hf O Hf O Hf O O O O Hf O O O Hf O O O Hf Hf O O O O O Hf O O O Hf O O O O O Hf Hf Hf Hf Hf Hf O O Hf O O O O Hf Hf O Hf O O Hf O Hf O O O O Hf Hf Hf O O O O O O Po O O O O O O P Po P O O P O O P P O O O P O O O O", "tags": "110001111000001110101000011001101010100010010100000011001001111111111100121211121111221212211211111221221222122112122122212212122222111122121211111111111111111111111111111", "positions_angstrom": [[1.948, 2.26, 15.916], [7.021, 2.218, 11.139], [5.775, 4.204, 5.496], [0.482, 7.724, 6.139], [7.397, 4.171, 7.506], [2.817, 3.769, 9.909], [5.635, 10.295, 10.915], [4.056, 9.524, 13.332], [6.921, 3.434, 12.177], [7.151, 4.893, 6.059], [1.87, 5.605, 8.375], [2.647, 4.184, 8.385], [4.549, 8.046, 6.397], [10.038, 4.964, 7.371], [7.057, 2.656, 9.591], [6.729, 5.412, 10.666], [6.216, 6.689, 9.848], [0.224, 9.252, 5.595], [7.518, 7.652, 9.662], [6.677, 8.81, 7.51], [5.662, 1.363, 11.291], [1.114, 0.074, 6.048], [10.056, 5.0, 5.74], [2.691, 8.866, 8.3], [0.391, 0.531, 7.416], [1.049, 4.52, 11.865], [2.545, 4.106, 11.467], [0.072, 7.45, 7.715], [1.223, 1.496, 5.266], [10.226, 5.825, 9.892], [0.535, 1.328, 12.045], [8.544, 4.627, 5.235], [2.944, 9.366, 9.817], [0.797, 4.043, 5.259], [2.823, 2.571, 12.033], [3.434, 2.932, 5.55], [6.97, 10.076, 10.01], [5.918, 7.465, 7.028], [4.088, 4.281, 7.65], [10.306, 6.548, 5.257], [3.608, 7.941, 13.074], [8.363, 1.619, 7.601], [0.286, 5.98, 8.395], [9.743, 3.337, 10.646], [2.669, 10.062, 6.101], [7.3, 5.027, 12.151], [9.507, 0.617, 8.223], [7.537, 9.067, 8.856], [5.611, 6.534, 8.32], [2.092, 7.518, 6.087], [8.942, 9.605, 8.328], [4.738, 3.371, 6.453], [8.345, 1.398, 11.641], [9.999, 1.007, 9.684], [7.131, 2.637, 7.99], [1.788, 3.089, 7.513], [8.9, 5.28, 12.13], [5.706, 2.26, 7.223], [6.842, 6.506, 6.091], [0.512, 6.968, 12.501], [4.493, 9.814, 9.899], [9.811, 1.778, 11.059], [3.653, 7.101, 11.615], [5.075, 7.285, 10.854], [3.388, 5.497, 11.812], [2.635, 8.041, 10.731], [5.381, 9.663, 12.414], [2.205, 0.216, 10.403], [2.141, 1.088, 11.811], [10.119, 4.834, 11.179], [1.808, 2.898, 5.875], [3.081, 8.616, 6.735], [2.097, 5.79, 17.709], [2.003, 9.0, 24.761], [3.838, 3.94, 19.817], [5.504, 8.998, 24.757], [9.592, 7.91, 15.023], [0.181, 6.677, 20.68], [8.958, 7.863, 20.602], [3.754, 2.6, 24.323], [0.863, 2.53, 18.545], [4.034, 2.096, 20.651], [6.95, 8.398, 19.192], [1.839, 6.833, 15.418], [3.757, 4.07, 22.932], [7.256, 4.069, 22.941], [5.42, 4.562, 18.603], [2.013, 6.557, 24.705], [4.012, 0.869, 19.228], [0.253, 4.073, 22.944], [7.253, 2.596, 24.328], [5.98, 4.607, 16.681], [5.573, 0.418, 21.144], [9.003, 6.556, 24.712], [3.862, 6.739, 20.62], [0.297, 1.485, 20.392], [3.225, 8.776, 19.436], [0.113, 7.197, 17.175], [2.001, 5.48, 20.87], [2.007, 3.749, 24.753], [7.258, 1.344, 22.741], [5.304, 9.713, 19.391], [3.762, 6.598, 22.747], [0.246, 1.347, 22.746], [9.102, 2.684, 20.484], [5.506, 5.187, 23.229], [0.251, 9.318, 22.947], [7.257, 6.596, 22.75], [6.624, 5.537, 13.525], [3.752, 9.318, 22.94], [9.002, 3.747, 24.761], [8.86, 4.319, 19.343], [1.986, 4.157, 19.055], [3.755, 7.849, 24.334], [0.767, 1.01, 17.072], [0.254, 7.852, 24.341], [9.004, 5.188, 23.237], [1.992, 2.543, 20.758], [5.505, 1.304, 24.693], [7.254, 7.848, 24.337], [3.753, 1.343, 22.741], [9.044, 0.154, 21.062], [7.256, 9.316, 22.943], [5.505, 6.554, 24.707], [8.739, 9.429, 19.298], [0.252, 2.6, 24.331], [0.334, 4.866, 16.145], [5.505, 10.432, 23.224], [0.256, 6.599, 22.755], [9.002, 9.0, 24.765], [2.002, 10.436, 23.23], [5.501, 3.746, 24.754], [7.039, 6.935, 20.605], [5.281, 8.156, 20.896], [3.883, 3.609, 14.969], [8.984, 5.428, 21.149], [2.002, 1.308, 24.698], [9.002, 10.436, 23.231], [7.335, 1.529, 20.657], [2.007, 5.189, 23.231], [4.556, 6.281, 18.825], [9.0, 1.305, 24.704], [6.104, 2.931, 19.99], [5.502, 5.57, 21.172], [0.658, 8.46, 19.47], [9.674, 1.731, 16.098], [0.966, 8.096, 13.926], [7.122, 1.938, 16.064], [2.863, 0.064, 12.889], [3.499, 3.446, 17.487], [7.241, 5.474, 19.132], [0.315, 9.602, 16.293], [8.724, 8.741, 17.331], [9.893, 8.402, 16.461], [6.271, 3.805, 14.87], [4.028, 10.438, 16.369], [2.595, 10.37, 16.824], [10.282, 0.325, 18.76], [8.457, 2.646, 16.281], [4.35, 1.474, 16.13], [8.533, 3.229, 17.714], [3.356, 2.784, 16.106], [1.916, 8.962, 20.207], [4.24, 9.761, 14.937], [5.024, 9.781, 17.282], [7.201, 0.322, 19.109], [1.105, 6.036, 16.566], [2.02, 7.915, 21.336], [1.732, 10.36, 20.856], [8.408, 3.819, 15.25], [0.094, 5.22, 19.214]]}, "structure_after_r2SCAN": {"cell_angstrom": [10.5, 10.5, 30.0], "elements": "O Si O Si O O Si Si O Si O Si O O O O Si O O O O Si Si O O O Si O O O O O Si O O O O Si O O O O Si O O Si Si Si O O O Si O O Si O O O O O O Si Si O O O O O Si Si Si Si O O O O O Hf O Hf O Hf O O O O Hf O O O Hf O O O Hf Hf O O O O O Hf O O O Hf O O O O O Hf Hf Hf Hf Hf Hf O O Hf O O O O Hf Hf O Hf O O Hf O Hf O O O O Hf Hf Hf O O O O O O Po O O O O O O P Po P O O P O O P P O O O P O O O O", "tags": "110001111000001110101000011001101010100010010100000011001001111111111100121211121111221212211211111221221222122112122122212212122222111122121211111111111111111111111111111", "positions_angstrom": [[1.779, 2.176, 15.106], [7.018, 2.172, 11.132], [5.775, 4.204, 5.496], [0.482, 7.724, 6.139], [7.397, 4.171, 7.506], [2.78, 3.704, 9.89], [5.622, 10.254, 10.947], [3.972, 9.391, 13.253], [6.877, 3.406, 12.149], [7.151, 4.893, 6.059], [1.87, 5.605, 8.375], [2.647, 4.184, 8.385], [4.549, 8.046, 6.397], [10.038, 4.964, 7.371], [7.027, 2.622, 9.589], [6.776, 5.353, 10.575], [6.289, 6.661, 9.804], [0.224, 9.252, 5.595], [7.581, 7.626, 9.619], [6.677, 8.81, 7.51], [5.666, 1.313, 11.33], [1.114, 0.074, 6.048], [10.056, 5.0, 5.74], [2.691, 8.866, 8.3], [0.391, 0.531, 7.416], [1.121, 4.485, 11.95], [2.561, 4.014, 11.457], [0.072, 7.45, 7.715], [1.223, 1.496, 5.266], [10.178, 5.74, 9.842], [0.51, 1.292, 12.027], [8.544, 4.627, 5.235], [2.928, 9.32, 9.814], [0.797, 4.043, 5.259], [2.842, 2.459, 11.98], [3.434, 2.932, 5.55], [6.947, 10.019, 10.038], [5.918, 7.465, 7.028], [4.088, 4.281, 7.65], [10.306, 6.548, 5.257], [3.585, 7.792, 12.99], [8.363, 1.619, 7.601], [0.286, 5.98, 8.395], [9.758, 3.436, 10.823], [2.669, 10.062, 6.101], [7.26, 4.997, 12.094], [9.507, 0.617, 8.223], [7.537, 9.067, 8.856], [5.611, 6.534, 8.32], [2.092, 7.518, 6.087], [8.942, 9.605, 8.328], [4.738, 3.371, 6.453], [8.348, 1.389, 11.633], [9.971, 1.128, 9.656], [7.131, 2.637, 7.99], [1.788, 3.089, 7.513], [8.83, 5.28, 12.221], [5.706, 2.26, 7.223], [6.842, 6.506, 6.091], [0.187, 6.761, 11.899], [4.46, 9.805, 9.945], [9.805, 1.862, 11.069], [3.748, 6.992, 11.525], [5.171, 7.269, 10.832], [3.473, 5.403, 11.716], [2.682, 7.94, 10.688], [5.348, 9.594, 12.433], [2.115, 0.127, 10.361], [2.088, 1.012, 11.763], [10.178, 5.016, 11.318], [1.808, 2.898, 5.875], [3.081, 8.616, 6.735], [2.324, 5.613, 16.895], [2.379, 9.154, 24.296], [4.163, 4.029, 19.16], [5.879, 9.152, 24.292], [9.709, 7.92, 14.625], [0.57, 6.862, 20.255], [9.326, 8.048, 20.223], [4.13, 2.754, 23.858], [0.667, 2.884, 18.105], [4.4, 2.263, 20.187], [7.322, 8.517, 18.73], [1.567, 6.193, 14.565], [4.132, 4.224, 22.468], [7.632, 4.223, 22.476], [5.895, 4.816, 18.423], [2.388, 6.711, 24.241], [4.392, 0.998, 18.831], [0.629, 4.227, 22.48], [7.629, 2.75, 23.863], [5.808, 4.618, 16.436], [5.955, 0.543, 20.703], [9.379, 6.71, 24.248], [4.2, 6.976, 20.187], [0.553, 1.667, 19.953], [3.592, 8.922, 19.047], [0.826, 7.58, 16.499], [2.424, 5.655, 20.44], [2.383, 3.903, 24.288], [7.633, 1.498, 22.277], [5.678, 9.858, 18.975], [4.138, 6.752, 22.282], [0.622, 1.501, 22.282], [9.396, 2.9, 20.049], [5.882, 5.341, 22.764], [0.627, 9.472, 22.483], [7.632, 6.75, 22.286], [6.434, 5.535, 13.381], [4.128, 9.472, 22.476], [9.377, 3.901, 24.296], [9.416, 4.46, 18.734], [2.265, 4.218, 18.546], [4.131, 8.003, 23.869], [0.732, 1.204, 16.604], [0.629, 8.006, 23.876], [9.379, 5.342, 22.772], [2.291, 2.701, 20.123], [5.881, 1.458, 24.228], [7.63, 8.002, 23.872], [4.128, 1.497, 22.277], [9.387, 0.333, 20.618], [7.632, 9.47, 22.478], [5.881, 6.708, 24.242], [9.072, 9.563, 18.9], [0.628, 2.754, 23.866], [-0.127, 5.142, 16.235], [5.88, 10.586, 22.759], [0.632, 6.753, 22.291], [9.377, 9.154, 24.3], [2.378, 10.59, 22.765], [5.877, 3.9, 24.289], [7.449, 7.085, 20.167], [5.695, 8.314, 20.488], [3.758, 3.671, 14.594], [9.418, 5.549, 20.645], [2.378, 1.462, 24.233], [9.378, 10.59, 22.766], [7.677, 1.715, 20.207], [2.382, 5.343, 22.766], [4.868, 6.487, 18.41], [9.376, 1.459, 24.239], [6.334, 3.085, 19.756], [5.87, 5.697, 20.64], [1.031, 8.61, 19.009], [9.468, 1.755, 15.876], [0.914, 7.716, 13.352], [6.917, 1.886, 15.819], [2.788, -0.084, 12.788], [3.094, 3.056, 17.012], [7.765, 5.645, 18.692], [0.406, 9.896, 15.555], [9.183, 8.76, 16.988], [10.23, 8.585, 15.936], [6.085, 3.816, 14.641], [3.967, 10.476, 16.126], [2.611, 10.565, 16.79], [10.6, 0.434, 18.359], [8.217, 2.629, 16.061], [4.204, 1.41, 15.495], [8.252, 3.196, 17.506], [3.164, 2.682, 15.553], [2.259, 9.144, 19.768], [3.962, 9.527, 14.867], [5.139, 9.958, 16.914], [7.546, 0.466, 18.674], [1.087, 5.999, 16.096], [2.357, 8.121, 20.923], [2.061, 10.542, 20.387], [8.222, 3.8, 15.038], [0.58, 5.528, 18.762]]}, "run_times": ["melt and quench of 2 cells with the learned potential PET-MAD, 64 runs (171 atoms): 2,550 to 6,141 s each on 4 vCPUs (AMD EPYC, Intel Xeon).", "r²SCAN relaxation, 126 runs (171 atoms): 370 to 3,231 s each on 16 vCPUs (AMD EPYC, Intel Xeon).", "HSE06 single point, 4 runs (171 atoms): 713 to 1,000 s each on 16 vCPUs (AMD EPYC)."]}